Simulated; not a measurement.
{"formula": "Na4ZnP6O18·6H2O", "space_group": "P-1", "property": "effective masses", "method": {"name": "r²SCAN without spin–orbit coupling or phonons, as the bare bands' conductivity masses, averaged over each edge's carriers at 300 K", "program": "The DFT code and BoltzTraP2 26.3.1", "known_error": "We have no test on bands as narrow as its holes', whose masses depend strongly on the functional, and whose real carriers often hop as small polarons, while in our tests the electrons' masses of 12 semiconductors were 8% off HSE06's."}, "notes": ["A carrier's mass is the harmonic mean over directions.", "The distance to the next band is the least at one k-point, among the states within 0.1 eV of the edge.", "A density-of-states mass gives the effective density of states at 300 K, and can lie under the conductivity mass where a band isn't parabolic.", "Values are capped at 50 mₑ. A heavier mass is only rough, and the interpolation's noise can make it far too light.", "Coordinates of k are in the reciprocal axes of the conventional cell.", "The remaining notes are on the crystal's structure and ground state.", "The gap in r²SCAN is typically 20 to 30% too narrow, by our tests."], "caution": "Some of these results are doubtful; see the notes after them.", "values": {"electron_mass_mₑ": 0.53, "electron_masses_by_direction_mₑ": {"at 3° from [110]": 0.52, "at 17° from [1−10]": 0.53, "at 14° from the normal to the ab plane": 0.55}, "electron_density_of_states_mass_mₑ": 0.53, "effective_density_of_conduction_states_at_300_K_per_cm3": 9.7e+18, "conduction_bottom_at": "Γ", "distance_to_the_next_conduction_band_eV": 2.02, "hole_mass_mₑ": 33, "hole_masses_by_direction_mₑ": {"at 5° from a": 14, "at 22° from [1−1−1]": "over 50", "at 12° from the normal to the ab plane": "over 50"}, "hole_density_of_states_mass_mₑ": 13, "effective_density_of_valence_states_at_300_K_per_cm3": 1.2e+21, "valence_top_at": "zone-boundary point k = (0, 0.5, 0)", "distance_to_the_next_valence_band_eV": 0.06}, "structure": {"cell": {"a": 7.351, "b": 9.092, "c": 9.225, "alpha": 64.41, "beta": 74.64, "gamma": 71.93}, "sites": [["Na", "2i", 0.1475, 0.1571, 0.5933], ["Na", "2i", 0.3692, 0.7823, 0.4771], ["Zn", "1a", 0, 0, 0], ["H", "2i", 0.2583, 0.4712, 0.4968], ["H", "2i", 0.3221, 0.7908, 0.0862], ["H", "2i", 0.1947, 0.687, 1.0771], ["H", "2i", 0.2858, 0.4184, 0.3555], ["H", "2i", 0.3407, 0.8427, 0.7938], ["H", "2i", 0.5204, 0.8911, 0.6707], ["P", "2i", 0.0418, 0.5664, 0.743], ["P", "2i", 0.1486, 0.1256, 0.2136], ["P", "2i", 0.3131, 0.2413, 0.8708], ["O", "2i", 0.014, 0.7038, 0.8188], ["O", "2i", 0.0594, 0.0033, 0.2046], ["O", "2i", 0.1141, 0.6409, 0.5647], ["O", "2i", 0.1348, 0.5018, 0.2031], ["O", "2i", 0.1791, 0.1649, 0.8424], ["O", "2i", 0.2184, 0.4361, 0.8333], ["O", "2i", 0.2312, 0.0769, 0.3631], ["O", "2i", 0.2372, 0.7937, 0.0181], ["O", "2i", 0.3167, 0.1741, 0.0626], ["O", "2i", 0.3256, 0.3781, 0.462], ["O", "2i", 0.3871, 0.8879, 0.6773], ["O", "2i", 0.4829, 0.7772, 0.2104]], "relaxed_in": "r²SCAN", "starting_structure": "a measured one from the Crystallography Open Database"}, "ground_state": {"method": "r²SCAN", "program": "dft", "energy_above_hull_meV_per_atom": 24, "magnetic_order": "none"}, "notes_on_the_results": {"notes": ["Holes, whose edge lies at the zone-boundary point k = (0, 0.5, 0): 14.5 mₑ at 5° from a, 62 at 22° from [1−1−1] and 170 at 12° from the normal to the ab plane, with a harmonic mean of 33.0. Their density-of-states mass, with all bands and valleys, is 13.2 mₑ. At the edge's own wavevector, the next band lies 0.15 eV lower. Among the states within 0.1 eV of the edge, that vertical distance falls to about 0.06 eV.", "HSE06 puts the valence top at Γ, so the holes' masses may differ from these."]}, "run_times": {"this_property": ["r²SCAN single point with band energies, 5 runs (47 atoms, 3×3×3 k-mesh): from 21 s (bands at 62 k-points) to 45 s (bands at 320 k-points) on 16 vCPUs (AMD EPYC), summing to 3.2 min.", "BoltzTraP2, band interpolation and Boltzmann transport (47 atoms, 8 bands, 404 irreducible k-points): 5 s on 4 vCPUs (AMD EPYC).", "Together these used 51 vCPU-minutes."]}}